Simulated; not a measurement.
{"fragment": "HCOO", "formula": "CHO2", "covered_by": "F*, 12 in the cell, or 10.7 a nm²", "face": "Mo(110)", "about": "Part of a network of reactions for the thermal atomic layer deposition of Mo on itself. The slab was cut from the crystal at rev-vdW-DF2's lattice (a = 3.149 Å), and is 6.7 Å thick, with its lowest 50% of atoms held. In rev-vdW-DF2's tests of this slab with Cl, CO and an adatom, a finer k-mesh than the energies' moved an energy of adsorption by up to 0.03 eV (1.5%), a wider cell (where the site was the same) by 0.02 eV (0.8%), and more held layers by 0.02 eV (0.9%), where the percentages are of those energies' mean size. ", "method": "Plane-wave PAW DFT in our DFT code. rev-vdW-DF2 made the structures and vibrations, from starts that learned potentials proposed, and r²SCAN+rVV10, optB88-vdW and RPBE are single points on those structures. optB88-vdW is close kin to rev-vdW-DF2, so their agreement shows little. RPBE has no dispersion, so it binds large fragments too weakly, to the slab and to each other. A star marks what is adsorbed. Energies are electronic, with no zero-point energy unless they say so. PET-MAD ran with D3 dispersion. The slab is Mo64, with its lowest 32 atoms held, in a cell of 1.12 nm² by 22.5 Å, with a dipole correction. Its k-mesh is 2×2 shifted for structures and 3×3 for energies, which are extrapolated from a Gaussian smearing of 0.2 eV. Each energy had a search for lower electronic states. rev-vdW-DF2's also tested for a magnet, and the other methods have spin only where it found one. In a bond or a structure the slab's atoms are marked (s) and the layer's (l), and z is from the slab's highest atom under the layer alone. Atoms count as bonded within 1.22 times the sum of their covalent radii plus 0.1 Å, and hollows of different stacking aren't told apart. Wavenumbers are with the slab held still, so by the reduced mass the stretch of a bond to one of its atoms is too low, by up to about half where that atom is much the lighter. The layer is held still too, so the stretch of a heavy atom's bond to one of its light atoms can be several times too low. The layer's copies are spectators, and whatever the equation names is added to them. Every structure has that same count, which stay whole on the slab but are arranged anew, and its energy is taken against the layer alone, as its own search arranged it, which needn't be the lowest way. What is added can squeeze the spectators into the rest of a small cell, which can cost more than on a wide face at this coverage. Only a metal atom that is added, bare or in a complex, may bond to spectators, and not if one of its ligands is their like. Any other bond to one counts as another species, and so as another step. Whether such a layer would form, or last at a process's temperature, isn't tested here.", "the_layer_alone_in_rev-vdW-DF2": {"copies_by_their_bonds": {"F to 3 Mo": 8, "F to 2 Mo": 4}}, "known_errors": ["Against 9 binding energies of H, O and small molecules on Ru, Rh and Ir, derived from measurements, the mean absolute error was 0.33 eV (29% of the mean size) in rev-vdW-DF2, 0.49 (43%) in r²SCAN+rVV10, 0.33 (29%) in optB88-vdW and 0.29 (25%) in RPBE. In rev-vdW-DF2, all of them were too strong. RPBE's error is mostly that of NH₃ and two alkanes, which it binds too weakly or not at all. In rev-vdW-DF2, 7 differences between them of over 0.2 eV (0.61 on average) were 25% off, and 100% had the right sign. So rev-vdW-DF2 missed our pass mark (0.2 eV and 25%, with differences under 50% off and 85% right in sign). Trends between faces are barely tested. No measured case had a halogen, a precursor or a large ligand, or was on Mo or a compound.", "That check is of clean faces. Among spectators only two values were checked, water's binding among O on Ru and CO's barrier to burning among O on Rh (with 0.44 of a layer, against the measured 0.5), and the mean absolute error was 0.18 eV (20% of the mean size) in rev-vdW-DF2, 0.33 (37%) in r²SCAN+rVV10, 0.18 (21%) in optB88-vdW and 0.27 (30%) in RPBE. These are too few for a pass.", "A lower arrangement may exist. A fragment that is no step's reactant has seldom had such a start.", "Of 161 random states and tops on covered faces, a search twice as long from another seed found one lower by over 0.1 eV for 29 (18%), by 1.12 eV at most, and only a higher one for 25. It found one for 1 of the 2 that had none.", "In 14 random cases with no spin in the narrower cells, VASP's r²SCAN+rVV10 gave the saddles' heights over their two ends within 0.008 eV of this program's on average (1.0% of their mean size), and 0.04 eV at worst."], "search": "The learned potential PET-MAD relaxed 72 starts, and then 32 changes to the lowest. Another learned potential relaxed the lowest again. DFT relaxed 5 of the proposed structures.", "reaction": "2 H2O(g) + CH4(g) → HCOO* + 3.5 H2(g)", "its_energy_eV": {"covered": {"rev-vdW-DF2": 0.1, "r²SCAN+rVV10": 0.06, "optB88-vdW": 0.03, "RPBE": 1.3, "range": "1.27 eV, 341% of their mean size (0.07 eV without RPBE)", "signs": "too near zero to tell"}, "clean": {"rev-vdW-DF2": -0.16, "r²SCAN+rVV10": -0.11, "optB88-vdW": -0.26, "RPBE": 0.98}}, "rise_from_the_clean_face_eV": {"rev-vdW-DF2": 0.26, "r²SCAN+rVV10": 0.17, "optB88-vdW": 0.29, "RPBE": 0.32, "range": "0.15 eV, 58% of their mean size (0.12 eV without RPBE)", "signs": "agree"}, "in_rev-vdW-DF2": {"bonded": "O to 2 Mo (×2); C to 2 Mo", "bonded_on_the_clean_face": "O to 2 Mo (×2); C to 2 Mo", "bonds_to_the_slab_Å": {"O1–Mo(s)": [2.14, 2.16], "C2–Mo(s)": [2.35, 2.41], "O4–Mo(s)": [2.11, 2.22]}, "own_bonds_Å": {"O1–C2": 1.36, "C2–H3": 1.1, "C2–O4": 1.36}, "bader_charge_e": -1.1, "bader_charges_e": {"O1": -1.05, "C2": 0.9, "H3": 0.11, "O4": -1.07}, "work_function_eV": {"the_layer_alone": 5.59, "with_it": 5.64}, "wavenumbers_cm-1": "198 244 307 345 422 503 616 837 1067 1102 1282 3030", "to_the_nearest_spectators_Å": ["O4–F(l) 2.57", "O1–F(l) 2.85", "O1–F(l) 2.85"], "structure_Å": "O1 0.00 0.00 1.62; C2 0.44 1.27 1.86; H3 1.11 1.37 2.72; O4 -0.43 2.29 1.68; Mo(s) 1.38 0.08 -0.01; Mo(s) -1.31 0.05 -0.09; Mo(s) 0.66 2.53 -0.11; Mo(s) -2.04 2.41 0.15; F(l) -1.78 4.46 1.34; F(l) -2.75 -0.68 1.36; F(l) 2.79 -0.57 1.39"}, "run_times": ["a search for a fragment's layers with the learned potential PET-MAD (90 atoms): 5,253 s on 16 vCPUs (AMD EPYC).", "anneals by molecular dynamics, and relaxations with a learned potential, and not DFT (76 atoms): 202 s on one shared H100.", "relaxations with a learned potential, and not DFT, 2 runs (76 to 80 atoms): 2 s each on one shared H100.", "rev-vdW-DF2 relaxation of a slab in our DFT code, 10 runs (76 to 80 atoms): 44 to 234 s each on 16 vCPUs (AMD EPYC, Intel Xeon).", "rev-vdW-DF2 single point on a slab in our DFT code, with a search for lower electronic states, 3 runs (76 to 80 atoms): 23 to 896 s each on 16 vCPUs (AMD EPYC, Intel Xeon).", "a search for a fragment's poses with the learned potential PET-MAD (68 atoms): 319 s on 16 vCPUs (AMD EPYC).", "a search for a fragment's poses among spectators with the learned potential PET-MAD (80 atoms): 294 s on 16 vCPUs (AMD EPYC).", "r²SCAN+rVV10 single point on a slab in our DFT code, with a search for lower electronic states, 2 runs (76 to 80 atoms): 150 to 183 s each on 16 vCPUs (AMD EPYC, Intel Xeon).", "optB88-vdW single point on a slab in our DFT code, with a search for lower electronic states, 2 runs (76 to 80 atoms): 45 to 100 s each on 16 vCPUs (AMD EPYC, Intel Xeon).", "RPBE single point on a slab in our DFT code, with a search for lower electronic states, 2 runs (76 to 80 atoms): 31 to 266 s each on 16 vCPUs (AMD EPYC, Intel Xeon).", "rev-vdW-DF2 force constants of an adsorbate by finite differences in our DFT code (80 atoms): 650 s on 16 vCPUs (Intel Xeon)."]}